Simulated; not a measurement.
{"formula": "Rb3IO4", "space_group": "Imm2", "property": "orbital make-up of the electronic states", "method": {"name": "r²SCAN, with Löwdin's projections of the states", "program": "our DFT code", "known_error": "In our tests on 61 crystals, our DFT code and VASP agreed within 0.05 eV on a centre and 1 point on a share nine times in ten, but another choice of orbitals often changes a share by 10 to 60% of itself, and typically moves a centre by 0.1 eV, or by 0.3 for an early metal's d and 0.7 for a metal's p."}, "notes": ["Our DFT code projects the states on free atoms' orbitals, made orthogonal by Löwdin's method, and our own script averages over energy, so counts and shares are approximate.", "A shell's centre is the mean energy of the middle 80% of its filled states, over all its element's atoms, and its marks are the means around their 10% and 90% points. Its count includes its share of the bonds, so a formally empty shell has one too.", "What a shell has below the lowest energy that is counted, as in the 2s bands of N, O and F, is left out, so its count can be short.", "Energies are from the valence-band top, and states are counted down to −12 eV, or −17 for Rb 4p. A shell may have gaps between its marks, so its centre is a mean and needn't be a level. Weight in a distant band can pull a mark far out, and the centre too.", "The shares of the highest filled and the lowest empty state are means over any states that are degenerate with them. Those within 0.3 eV can differ, since a flatter band nearby can outweigh that state.", "These states are calculated without spin–orbit coupling, which would split I 5p and Rb 4p.", "The remaining notes are on the crystal's structure and ground state.", "The gap in r²SCAN is typically 20 to 30% too narrow, by our tests."], "caution": "Some of these results are doubtful; see the notes after them.", "values": {"filled_shells": {"Rb 4p": {"electrons_per_atom": 6.0, "centre_eV": -10.22, "lower_mark_eV": -10.7, "upper_mark_eV": -9.9}, "I 5p": {"electrons_per_atom": 2.3, "centre_eV": -5.38, "lower_mark_eV": -6.6, "upper_mark_eV": -2.7}, "O 2p": {"electrons_per_atom": 5.1, "centre_eV": -2.14, "lower_mark_eV": -5.6, "upper_mark_eV": -0.5}}, "shares_within_0.3_eV_of_the_valence_band_top_percent": {"O 2p": 78, "I 5p": 7, "the rest": 15}, "shares_within_0.3_eV_of_the_conduction_band_bottom_percent": {"I 5p": 30, "O 2p": 28, "the rest": 42}, "shares_of_the_highest_filled_state_percent": {"O 2p": 79, "I 5p": 7, "the rest": 15}, "shares_of_the_lowest_empty_state_percent": {"I 5p": 28, "O 2p": 26, "the rest": 46}}, "structure": {"cell": {"a": 6.269, "b": 9.445, "c": 5.885}, "sites": [["Rb", "2a", 0, 0, 0], ["Rb", "4d", 0, 0.2451, 0.478], ["I", "2b", 0, 0.5, 0.9684], ["O", "4c", 0.268, 0, 0.659], ["O", "4d", 0, 0.2942, 0.9629]], "relaxed_in": "r²SCAN", "starting_structure": "a calculated one from the Alexandria database"}, "ground_state": {"method": "r²SCAN", "program": "our DFT code", "energy_above_hull_meV_per_atom": 77, "magnetic_order": "none"}, "notes_on_the_results": {"notes": ["The highest energy at which Rb 4p holds most of the states is −9.82 eV, and the next band begins 4.10 eV above that.", "The rest of the states lies in shells that aren't named, such as most elements' outer s, or in no orbital, as between the atoms. At the conduction-band bottom it is so large that the named shells are a poor description. Most metals' empty p shells aren't projected on, so their neighbours' counts and shares take in part of that weight."]}, "run_times": {"this_property": ["Our DFT code, r²SCAN single point with density of states (8 atoms, 6×6×6 k-mesh, 12×12×12 k-mesh for the density of states): 37 s on 16 vCPUs (Intel Xeon)."]}}